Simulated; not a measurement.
{"formula": "CsP4H7", "space_group": "P1", "property": "Bader charges", "method": {"name": "r²SCAN, with Bader's analysis of the density", "program": "our DFT code", "known_error": "In our tests on over 100 crystals, our DFT code's and VASP's mean charges of an element differed by 0.01 e in the median, and by about 0.3 e at most, in perchlorates, where our DFT code's match a calculation with all the electrons."}, "notes": ["Sites are numbered by element in the order of the structure's list, and are given only where an element's atoms differ by 0.05 e or more.", "A Bader charge is not an oxidation state: in a salt it's usually smaller, and in an alloy it also counts how the atoms share the space.", "Our own script averages the atoms' charges, and gives any maximum of the density on a bond between two like atoms of a non-metal or metalloid to those atoms.", "The remaining notes are on the crystal's structure and ground state.", "The gap in r²SCAN is typically 20 to 30% too narrow, by our tests."], "structure": {"cell": {"a": 5.982, "b": 6.153, "c": 7.01, "alpha": 111.19, "beta": 96.48, "gamma": 113.25}, "sites": [["Cs", "1a", 0, 0, 0], ["P", "1a", 0.2848, 0.2073, 0.5927], ["P", "1a", 0.2779, 0.5678, 0.7899], ["P", "1a", 0.6261, 0.7619, 0.4448], ["P", "1a", 0.7401, 0.4873, 0.2299], ["H", "1a", 0.0702, 0.4753, 0.8737], ["H", "1a", 0.129, 0.6067, 0.6436], ["H", "1a", 0.364, 0.6434, 0.3317], ["H", "1a", 0.5553, 0.3246, 0.6743], ["H", "1a", 0.5471, 0.3715, 0.0317], ["H", "1a", 0.6085, 0.2829, 0.2878], ["H", "1a", 0.7057, 0.9451, 0.3572]], "relaxed_in": "r²SCAN", "starting_structure": "a calculated one from the Alexandria database"}, "values": {"mean_charges_e": {"Cs": 0.83, "P": 0.71, "H": -0.52}, "charges_of_unlike_sites_e": {"P1": 0.08, "P2": 0.8, "P3": 1.03, "P4": 0.92, "H1": -0.55, "H2": -0.53, "H3": -0.52, "H4": -0.54, "H5": -0.5, "H6": -0.5, "H7": -0.52}, "mean_basin_volumes_Å3": {"Cs": 38.6, "P": 24.4, "H": 10.6}}, "ground_state": {"method": "r²SCAN", "program": "our DFT code", "energy_above_hull_meV_per_atom": 40, "magnetic_order": "none"}, "run_times": {"this_property": ["Our DFT code, r²SCAN single point with Bader charges (12 atoms, 210 k-points): 8 s on 16 vCPUs (Intel Xeon)."]}}